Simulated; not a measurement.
{"formula": "RbKCrO4", "space_group": "P2_1/m", "property": "band gap", "method": {"name": "HSE06, without phonons or spin–orbit coupling, but for the values that name the coupling", "program": "dft", "known_error": "We have no test on chromates, and in our tests on 35 oxides of other early transition metals with wide gaps, HSE06 lay 1.0 eV above the measured edge of absorption on average."}, "notes": ["The chromate ion also absorbs light below this gap, by an excitation within the ion, so the gap is no edge of absorption.", "HSE06's band edges were sought on its k-mesh, at points where the ground state's bands lie at or near their edges, and where its own levels pointed to a narrower gap. So a place that symmetry doesn't fix is usually taken from those bands, and is only rough.", "Coordinates of k are in the reciprocal axes of the conventional cell."], "values": {"band_gap_eV": 4.6, "gap_type": "indirect, but nearly direct", "valence_top_at": "zone-boundary point k = (0.5, 0, −0.5)", "conduction_bottom_at": "near k = (0.5, 0.38, −0.5)", "least_direct_gap_eV": 4.62, "least_direct_gap_at": "zone-boundary point k = (0.5, 0, 0)", "band_gap_with_spin_orbit_eV": 4.6}, "structure": {"cell": {"a": 5.435, "b": 5.892, "c": 7.962, "beta": 106.02}, "sites": [["Rb", "2e", 0.175, 0.25, 0.1141], ["K", "2e", 0.7948, 0.25, 0.4867], ["Cr", "2e", 0.3958, 0.25, 0.7324], ["O", "2e", 0.3106, 0.25, 0.515], ["O", "2e", 0.7094, 0.25, 0.8028], ["O", "4f", 0.2779, 0.0228, 0.7991]], "relaxed_in": "r²SCAN", "starting_structure": "a calculated one from the Alexandria database"}, "ground_state": {"method": "r²SCAN", "program": "dft", "energy_above_hull_meV_per_atom": 22, "band_gap_eV": 3.41, "magnetic_order": "none"}, "notes_on_the_results": {"notes": ["Spin–orbit coupling doesn't change the gap in r²SCAN on this structure, and so is taken not to change HSE06's."]}, "run_times": {"this_property": ["HSE06 single point with band energies (14 atoms, 24 k-points, bands at 7 k-points): 14 s on 16 vCPUs (Intel Xeon).", "r²SCAN+SOC single point with band energies (14 atoms, 40 k-points, with a search for the band edges over many further k-points): 12 s on 16 vCPUs (AMD EPYC).", "Together these used 6.9 vCPU-minutes.", "Of these, the runs added for a study of the band edges with spin–orbit coupling (methods run: r²SCAN+SOC) used 3.2 vCPU-minutes.", "A calculation may also rest on runs that weren't added for it."]}}